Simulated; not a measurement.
{"formula": "Li2SrSnO4", "space_group": "I-42m", "property": "electric field gradients and quadrupole couplings", "method": {"name": "r²SCAN", "program": "dft", "known_error": "In our tests on 74 crystals, 83 quadrupole couplings of various elements lay typically 10% from the measured ones, and within 25% four times in five, though small ones can be far off."}, "notes": ["The gradients are for atoms at rest. Vzz is the tensor's principal value of largest size. A coupling is the size of eQVzz/h, for the isotope's tabulated quadrupole moment Q (Stone, IAEA, INDC(NDS)-0833, 2021).", "Spin–orbit coupling is left out, which can move the gradients at and beside Sn. In our tests it moved some heavy elements' by next to nothing, and Bi's in Bi₂Se₃ by over half.", "The remaining notes are on the crystal's structure and ground state.", "The gap in r²SCAN is typically 20 to 30% too narrow, by our tests."], "structure": {"cell": {"a": 5.419, "c": 6.913}, "sites": [["Li", "4d", 0, 0.5, 0.25], ["Sr", "2a", 0, 0, 0], ["Sn", "2b", 0, 0, 0.5], ["O", "8i", 0.2095, 0.2095, 0.336]], "relaxed_in": "r²SCAN", "starting_structure": "a calculated one, made by putting other elements into a structure from the Materials Project or the Crystallography Open Database and relaxing it with the learned potential PET-OMat"}, "values": {"sites": {"Li": {"Vzz_1e21_V_per_m2": 0.34, "asymmetry": 0.0, "Vzz_axis": "along c", "isotope": "7Li", "quadrupole_coupling_size_MHz": 0.332, "highest_NQR_line_MHz": 0.166}, "Sr": {"Vzz_1e21_V_per_m2": 1.18, "asymmetry": 0.0, "isotope": "87Sr", "quadrupole_coupling_size_MHz": 8.67, "highest_NQR_line_MHz": 1.44}, "Sn": {"Vzz_1e21_V_per_m2": -0.26, "asymmetry": 0.0}, "O": {"Vzz_1e21_V_per_m2": 7.99, "asymmetry": 0.06, "isotope": "17O", "quadrupole_coupling_size_MHz": 4.94, "highest_NQR_line_MHz": 1.48}}}, "ground_state": {"method": "r²SCAN", "program": "dft", "energy_above_hull_meV_per_atom": 48, "magnetic_order": "none"}, "run_times": {"this_property": ["r²SCAN single point with electric field gradients (8 atoms, 7×7×7 k-mesh): 11 s on 4 vCPUs (Intel Xeon)."]}}